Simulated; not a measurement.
{"formula": "CrNb3Se6", "space_group": "P1", "property": "orbital make-up of the electronic states", "method": {"name": "r²SCAN, with Löwdin's projections of the states", "program": "our DFT code", "known_error": "In our tests on 61 crystals, our DFT code and VASP agreed within 0.05 eV on a centre and 1 point on a share nine times in ten, but another choice of orbitals often changes a share by 10 to 60% of itself, and typically moves a centre by 0.1 eV, or by 0.3 for an early metal's d and 0.7 for a metal's p."}, "notes": ["Our DFT code projects the states on free atoms' orbitals, made orthogonal by Löwdin's method, and our own script averages over energy, so counts and shares are approximate.", "A shell's centre is the mean energy of the middle 80% of its filled states, over all its element's atoms, and its marks are the means around their 10% and 90% points. Its count includes its share of the bonds, so a formally empty shell has one too.", "Energies are from the valence-band top, and states are counted down to −17 eV. A shell may have gaps between its marks, so its centre is a mean and needn't be a level. Weight in a distant band can pull a mark far out, and the centre too.", "The shares of the highest filled and the lowest empty state are means over any states that are degenerate with them. Those within 0.3 eV can differ, since a flatter band nearby can outweigh that state.", "The rest of the states lies in shells that aren't named, such as most elements' outer s, or in no orbital, as between the atoms. Most metals' empty p shells aren't projected on, so their neighbours' counts and shares take in part of that weight.", "These states are calculated without spin–orbit coupling, which would split Se 4p.", "The remaining notes are on the crystal's structure and ground state.", "r²SCAN can choose the wrong magnetic order, or give one to a crystal that really has none."], "caution": "The crystal's structure or ground state is in some doubt; see the notes after the results.", "values": {"filled_shells": {"Cr 3d": {"electrons_per_atom": 4.8, "centre_eV": -2.6, "lower_mark_eV": -5.0, "upper_mark_eV": -0.9}, "Nb 4d": {"electrons_per_atom": 4.1, "centre_eV": -2.64, "lower_mark_eV": null, "upper_mark_eV": -0.3}, "Se 4p": {"electrons_per_atom": 4.4, "centre_eV": -3.52, "lower_mark_eV": -5.4, "upper_mark_eV": -1.5}}, "shares_within_0.3_eV_of_the_valence_band_top_percent": {"Nb 4d": 66, "Se 4p": 22, "Cr 3d": 8, "the rest": 4}, "shares_within_0.3_eV_of_the_conduction_band_bottom_percent": {"Nb 4d": 37, "Cr 3d": 33, "Se 4p": 22, "the rest": 7}, "shares_of_the_highest_filled_state_percent": {"Nb 4d": 69, "Se 4p": 24, "Cr 3d": 3, "the rest": 4}, "shares_of_the_lowest_empty_state_percent": {"Cr 3d": 38, "Nb 4d": 35, "Se 4p": 19, "the rest": 8}, "other_spins_edge_below_the_valence_band_top_eV": 0.09, "other_spins_edge_above_the_conduction_band_bottom_eV": 0.45, "top_and_bottom_have_opposite_spins": false}, "structure": {"cell": {"a": 6.202, "b": 6.216, "c": 7.168, "alpha": 89.89, "beta": 114.68, "gamma": 119.78}, "sites": [["Cr", "1a", 0, 0, 0], ["Nb", "1a", 0.4028, 0.2355, 0.5018], ["Nb", "1a", 0.663, 0.784, 0.4854], ["Nb", "1a", 0.9504, 0.5011, 0.4935], ["Se", "1a", 0.1778, 0.7688, 0.2535], ["Se", "1a", 0.1783, 0.9328, 0.7471], ["Se", "1a", 0.4914, 0.4192, 0.1976], ["Se", "1a", 0.497, 0.5992, 0.7543], ["Se", "1a", 0.843, 0.2492, 0.7558], ["Se", "1a", 0.8594, 0.0988, 0.2566]], "relaxed_in": "r²SCAN", "starting_structure": "a calculated one from the Alexandria database"}, "ground_state": {"method": "r²SCAN", "program": "our DFT code", "energy_above_hull_meV_per_atom": 80, "magnetic_order": "ferromagnetic"}, "notes_on_the_results": {"notes": ["Part of Nb 4d lies far down, among the s bands, which pull its lower mark down to −7.7 eV, so that isn't given as a value.", "The remaining notes are on the crystal's structure and ground state.", "The crystal lies 80 meV per atom above another structure of this formula, one from the Materials Project in space group P6_322.", "Calculated moments can open a gap as narrow as this crystal's in one that is really a metal, as r²SCAN's do in TaSe₂, though a real gap may also be wider."]}, "run_times": {"this_property": ["Our DFT code, r²SCAN single point with density of states (10 atoms, 180 k-points, 1,188-point k-mesh for the density of states, spin-polarised): 5.0 min on 16 vCPUs (Intel Xeon)."]}}